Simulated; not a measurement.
{"formula": "Mn3NpO6F2", "space_group": "C2/m", "property": "band gap", "method": {"name": "HSE06, without phonons or spin–orbit coupling", "program": "dft", "known_error": "We have no test on such magnets, and in our tests on four magnetic dioxides of actinides HSE06 missed the measured gap by 0.3 eV on average."}, "notes": ["The least direct gap is taken within one spin.", "HSE06's band edges were sought on its k-mesh, at points where the ground state's bands lie at or near their edges, and where its own levels pointed to a narrower gap. So a place that symmetry doesn't fix is usually taken from those bands, and is only rough.", "Spin–orbit coupling, which is left out, splits a partly filled f shell, and may change this gap markedly.", "Coordinates of k are in the reciprocal axes of the conventional cell.", "The remaining notes are on the crystal's structure and ground state.", "A partly filled 5f shell has several states in r²SCAN, and a calculation can end in one that is up to 0.1 eV per atom above the lowest, with another gap and another ranking of the magnetic orders.", "The ground state's moments on neptunium are the spins alone, without the orbital moments that spin–orbit coupling brings. The real moments on neptunium, and their order, may be quite different, or they may vanish.", "r²SCAN puts the filled 5f levels of neptunium too high and the empty ones too low, so the real gap may be much wider than r²SCAN's, as it was by 1.5 to 2 eV in our tests of three dioxides.", "r²SCAN+U can choose the wrong magnetic order, or give one to a crystal that really has none."], "caution": "The crystal's structure or ground state is in some doubt; see the notes after the results.", "values": {"band_gap_eV": 1.73, "gap_type": "indirect", "valence_top_at": "zone-boundary point k = (0.5, 0.5, 0)", "conduction_bottom_at": "zone-boundary point k = (0.5, 0.5, −0.5)", "least_direct_gap_eV": 1.96, "least_direct_gap_at": "near k = (0.24, 0.55, −0.14)", "band_gap_with_spin_orbit_eV": null, "sizes_of_the_largest_moments_within_atomic_spheres_μB": {"Mn": 4.23, "Np": 1.28, "F": 0.11}}, "structure": {"cell": {"a": 10.633, "b": 6.138, "c": 4.554, "beta": 94.73}, "sites": [["Mn", "2a", 0, 0, 0], ["Mn", "4f", 0.25, 0.25, 0.5], ["Np", "2d", 0, 0.5, 0.5], ["O", "4i", 0.3119, 0, 0.2999], ["O", "8j", 0.0851, 0.2578, 0.2772], ["F", "4i", 0.1641, 0, 0.7595]], "relaxed_in": "r²SCAN+U (U = 1.7 eV on Mn)", "starting_structure": "a calculated one from the Alexandria database"}, "ground_state": {"method": "r²SCAN+U", "program": "dft", "energy_above_hull_meV_per_atom": 51, "band_gap_eV": 0.72, "band_gap_with_spin_orbit_eV": 0.7, "magnetic_order": "ferromagnetic"}, "notes_on_the_results": {"notes": ["Both edges belong to the majority spin.", "HSE06 with spin–orbit coupling isn't set up here for magnets. The change that the coupling makes in r²SCAN+U would leave a gap of 1.71 eV, but what it does to this partly filled shell there needn't hold in HSE06.", "The remaining notes are on the crystal's structure and ground state.", "The gap depends on the magnetic order: on the k-points of the final runs in r²SCAN+U, an order with opposed spins at +4.9 meV per Mn or Np atom has a gap about 0.4 eV wider than the given order's."]}, "run_times": {"this_property": ["HSE06 single point with band energies, 2 runs (12 atoms, 48 k-points, bands at 5 k-points, spin-polarised): 2.6 to 3.4 min each on 16 vCPUs (Intel Xeon).", "PBEsol+U single point, 2 runs (12 atoms, 30 k-points, spin-polarised): 13 to 17 s each on 4 vCPUs (Intel Xeon).", "PBEsol+U search for the lowest filling of the orbitals (12 atoms, 30 k-points, spin-polarised, light settings): 24 s on 4 vCPUs (Intel Xeon).", "Together these used 1.7 vCPU-hours."]}}